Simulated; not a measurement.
{"formula": "Ag3(AsF6)F6", "space_group": "P-1", "property": "orbital make-up of the electronic states", "method": {"name": "r²SCAN, with Löwdin's projections of the states", "program": "our DFT code", "known_error": "In our tests on 61 crystals, our DFT code and VASP agreed within 0.05 eV on a centre and 1 point on a share nine times in ten, but another choice of orbitals often changes a share by 10 to 60% of itself, and typically moves a centre by 0.1 eV, or by 0.3 for an early metal's d and 0.7 for a metal's p."}, "notes": ["Our DFT code projects the states on free atoms' orbitals, made orthogonal by Löwdin's method, and our own script averages over energy, so counts and shares are approximate.", "A shell's centre is the mean energy of the middle 80% of its filled states, over all its element's atoms, and its marks are the means around their 10% and 90% points. Its count includes its share of the bonds, so a formally empty shell has one too.", "What a shell has below the lowest energy that is counted, as in the 2s bands of N, O and F, is left out, so its count can be short.", "Energies are from the valence-band top, and states are counted down to −12 eV, or −17 for As 4s. A shell may have gaps between its marks, so its centre is a mean and needn't be a level. Weight in a distant band can pull a mark far out, and the centre too.", "The shares of the highest filled and the lowest empty state are means over any states that are degenerate with them. Those within 0.3 eV can differ, since a flatter band nearby can outweigh that state.", "The rest of the states lies in shells that aren't named, such as most elements' outer s, or in no orbital, as between the atoms. Most metals' empty p shells aren't projected on, so their neighbours' counts and shares take in part of that weight.", "The remaining notes are on the crystal's structure and ground state.", "r²SCAN can choose the wrong magnetic order, or give one to a crystal that really has none."], "caution": "The crystal's structure or ground state is in some doubt; see the notes after the results.", "values": {"filled_shells": {"Ag 4d": {"electrons_per_atom": 9.2, "centre_eV": -2.82, "lower_mark_eV": -5.5, "upper_mark_eV": -0.9}, "As 4s": {"electrons_per_atom": 0.6, "centre_eV": -10.79, "lower_mark_eV": -10.8, "upper_mark_eV": -10.8}, "As 4p": {"electrons_per_atom": 0.9, "centre_eV": -7.04, "lower_mark_eV": -7.3, "upper_mark_eV": -5.8}, "F 2p": {"electrons_per_atom": 5.6, "centre_eV": -3.63, "lower_mark_eV": -6.3, "upper_mark_eV": -1.5}}, "shares_within_0.3_eV_of_the_valence_band_top_percent": {"Ag 4d": 53, "F 2p": 44, "the rest": 3}, "shares_within_0.3_eV_of_the_conduction_band_bottom_percent": {"Ag 4d": 59, "F 2p": 34, "the rest": 6}, "shares_of_the_highest_filled_state_percent": {"Ag 4d": 52, "F 2p": 44, "the rest": 4}, "shares_of_the_lowest_empty_state_percent": {"Ag 4d": 61, "F 2p": 30, "As 4s": 1, "the rest": 7}}, "structure": {"cell": {"a": 5.146, "b": 5.739, "c": 7.791, "alpha": 80.22, "beta": 84.95, "gamma": 86.46}, "sites": [["Ag", "1a", 0, 0, 0], ["Ag", "1b", 0, 0, 0.5], ["Ag", "1e", 0.5, 0.5, 0], ["As", "1h", 0.5, 0.5, 0.5], ["F", "2i", 0.1131, 0.9951, 0.7447], ["F", "2i", 0.169, 0.6541, 0.0746], ["F", "2i", 0.2568, 0.3619, 0.4177], ["F", "2i", 0.3044, 0.5094, 0.6903], ["F", "2i", 0.3517, 0.1951, 0.0625], ["F", "2i", 0.3663, 0.7788, 0.4095]], "relaxed_in": "r²SCAN", "starting_structure": "a calculated one from the Alexandria database"}, "ground_state": {"method": "r²SCAN", "program": "our DFT code", "energy_above_hull_meV_per_atom": 0, "magnetic_order": "ferrimagnetic"}, "notes_on_the_results": {"notes": ["The remaining notes are on the crystal's structure and ground state.", "Its opposed Ag moments are equal, as in an antiferromagnet, and it counts as ferrimagnetic only because no symmetry relates their sites.", "Without a U, the gap in r²SCAN of a compound with moments on an open d shell can be several times too narrow."]}, "run_times": {"this_property": ["Our DFT code, r²SCAN single point with density of states (16 atoms, 120 k-points, 880-point k-mesh for the density of states, spin-polarised): 1.9 min on 16 vCPUs (AMD EPYC)."]}}